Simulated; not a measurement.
{"formula": "CaBiGaO5", "space_group": "C2/c", "property": "infrared spectrum", "method": {"name": "r²SCAN, from the harmonic vibrations at Γ and the Born charges", "program": "dft", "known_error": "In our tests of r²SCAN on 200 measured infrared and Raman lines of 41 crystals, half of the frequencies were within 1.6% and nine in ten within 7%, soft ones worst, but no intensity was compared with a measurement."}, "notes": ["By symmetry, the optical modes are 9Ag + 12Bg, seen in Raman spectra alone; and 11Au + 13Bu, seen in infrared spectra alone.", "Only a few kinds of bond are examined in naming a mode's motion, so it may also stretch others.", "The lines are at their harmonic, transverse frequencies, and a negative one is imaginary. Stability away from Γ wasn't calculated. Intensities are areas, averaged over directions and for a mole of the formula as it's written. A relative one has the largest as 100, and is null where symmetry forbids the line. Brackets give the direction of the field that is absorbed. Only the main shares of the kinetic energy are given.", "The values leave out spin–orbit coupling.", "The remaining notes are on the crystal's structure and ground state.", "The gap in r²SCAN is typically 20 to 30% too narrow, by our tests."], "caution": "Some of these results are doubtful; see the notes after them.", "values": {"infrared_active_lines": 24, "strongest_line_cm-1": null, "as_calculated_for_the_unstable_structure": {"strongest_line_cm-1": 606, "its_intensity_km_per_mol": 773, "total_intensity_km_per_mol": 5419, "highest_polar_longitudinal_frequency_cm-1": 734, "lines": [{"frequency_cm-1": -42, "symmetry": "Bg", "relative_intensity": null, "raman_active": true, "kinetic_energy": "Ca 78%, O 20%"}, {"frequency_cm-1": 26, "symmetry": "Bu (⊥ b)", "relative_intensity": 17, "raman_active": false, "kinetic_energy": "Ca 82%"}, {"frequency_cm-1": 94, "symmetry": "Bu (⊥ b)", "relative_intensity": 0, "raman_active": false, "kinetic_energy": "Bi 71%, O 21%"}, {"frequency_cm-1": 103, "symmetry": "Au (∥ b)", "relative_intensity": 0, "raman_active": false, "kinetic_energy": "Bi 70%, O 24%"}, {"frequency_cm-1": 107, "symmetry": "Bg", "relative_intensity": null, "raman_active": true, "kinetic_energy": "O 53%, Ga 31%, Ca 16%"}, {"frequency_cm-1": 128, "symmetry": "Ag", "relative_intensity": null, "raman_active": true, "kinetic_energy": "O 49%, Ga 28%, Ca 23%"}, {"frequency_cm-1": 134, "symmetry": "Bg", "relative_intensity": null, "raman_active": true, "kinetic_energy": "O 75%, Ga 18%"}, {"frequency_cm-1": 140, "symmetry": "Bu (⊥ b)", "relative_intensity": 17, "raman_active": false, "kinetic_energy": "Ga 36%, O 30%, Bi 28%"}, {"frequency_cm-1": 170, "symmetry": "Bg", "relative_intensity": null, "raman_active": true, "kinetic_energy": "Ga 63%, O 32%"}, {"frequency_cm-1": 179, "symmetry": "Au (∥ b)", "relative_intensity": 0, "raman_active": false, "kinetic_energy": "Bi 83%"}, {"frequency_cm-1": 180, "symmetry": "Bu (⊥ b)", "relative_intensity": 14, "raman_active": false, "kinetic_energy": "Ga 42%, O 40%, Bi 17%"}, {"frequency_cm-1": 202, "symmetry": "Bu (⊥ b)", "relative_intensity": 11, "raman_active": false, "kinetic_energy": "O 55%, Ca 36%"}, {"frequency_cm-1": 205, "symmetry": "Au (∥ b)", "relative_intensity": 24, "raman_active": false, "kinetic_energy": "O 77%"}, {"frequency_cm-1": 214, "symmetry": "Ag", "relative_intensity": null, "raman_active": true, "kinetic_energy": "O 53%, Ga 42%"}, {"frequency_cm-1": 224, "symmetry": "Bu (⊥ b)", "relative_intensity": 30, "raman_active": false, "kinetic_energy": "O 66%, Bi 16%"}, {"frequency_cm-1": 228, "symmetry": "Bg", "relative_intensity": null, "raman_active": true, "kinetic_energy": "Ca 75%"}, {"frequency_cm-1": 237, "symmetry": "Au (∥ b)", "relative_intensity": 0, "raman_active": false, "kinetic_energy": "Bi 38%, Ga 29%, O 21%"}, {"frequency_cm-1": 237, "symmetry": "Bg", "relative_intensity": null, "raman_active": true, "kinetic_energy": "O 68%, Ga 28%"}, {"frequency_cm-1": 249, "symmetry": "Bu (⊥ b)", "relative_intensity": 8, "raman_active": false, "kinetic_energy": "O 64%, Bi 22%"}, {"frequency_cm-1": 259, "symmetry": "Au (∥ b)", "relative_intensity": 15, "raman_active": false, "kinetic_energy": "Ca 56%, O 21%"}, {"frequency_cm-1": 266, "symmetry": "Ag", "relative_intensity": null, "raman_active": true, "kinetic_energy": "Ca 66%, O 34%"}, {"frequency_cm-1": 268, "symmetry": "Bu (⊥ b)", "relative_intensity": 63, "raman_active": false, "kinetic_energy": "O 45%, Ca 34%, Ga 15%"}, {"frequency_cm-1": 281, "symmetry": "Ag", "relative_intensity": null, "raman_active": true, "kinetic_energy": "O 99%", "motion": "bends GaO₄ groups"}, {"frequency_cm-1": 326, "symmetry": "Bg", "relative_intensity": null, "raman_active": true, "kinetic_energy": "O 81%"}, {"frequency_cm-1": 342, "symmetry": "Au (∥ b)", "relative_intensity": 17, "raman_active": false, "kinetic_energy": "O 89%", "motion": "bends GaO₄ groups"}, {"frequency_cm-1": 377, "symmetry": "Bu (⊥ b)", "relative_intensity": 24, "raman_active": false, "kinetic_energy": "O 77%"}, {"frequency_cm-1": 388, "symmetry": "Au (∥ b)", "relative_intensity": 56, "raman_active": false, "kinetic_energy": "O 72%, Bi 17%"}, {"frequency_cm-1": 402, "symmetry": "Bg", "relative_intensity": null, "raman_active": true, "kinetic_energy": "O 84%"}, {"frequency_cm-1": 413, "symmetry": "Ag", "relative_intensity": null, "raman_active": true, "kinetic_energy": "O 79%, Ga 19%", "motion": "bends GaO₄ groups"}, {"frequency_cm-1": 421, "symmetry": "Au (∥ b)", "relative_intensity": 21, "raman_active": false, "kinetic_energy": "O 86%", "motion": "bends GaO₄ groups"}, {"frequency_cm-1": 429, "symmetry": "Ag", "relative_intensity": null, "raman_active": true, "kinetic_energy": "O 98%"}, {"frequency_cm-1": 431, "symmetry": "Bu (⊥ b)", "relative_intensity": 58, "raman_active": false, "kinetic_energy": "O 75%, Ga 16%"}, {"frequency_cm-1": 459, "symmetry": "Bg", "relative_intensity": null, "raman_active": true, "kinetic_energy": "O 91%", "motion": "bends GaO₄ groups"}, {"frequency_cm-1": 475, "symmetry": "Ag", "relative_intensity": null, "raman_active": true, "kinetic_energy": "O 98%"}, {"frequency_cm-1": 479, "symmetry": "Au (∥ b)", "relative_intensity": 19, "raman_active": false, "kinetic_energy": "O 93%"}, {"frequency_cm-1": 581, "symmetry": "Bg", "relative_intensity": null, "raman_active": true, "kinetic_energy": "O 97%", "motion": "stretches Bi–O"}, {"frequency_cm-1": 594, "symmetry": "Bg", "relative_intensity": null, "raman_active": true, "kinetic_energy": "O 93%", "motion": "stretches Ga–O antisymmetrically"}, {"frequency_cm-1": 606, "symmetry": "Bu (⊥ b)", "relative_intensity": 100, "raman_active": false, "kinetic_energy": "O 92%", "motion": "stretches Ga–O antisymmetrically"}, {"frequency_cm-1": 624, "symmetry": "Bu (⊥ b)", "relative_intensity": 100, "raman_active": false, "kinetic_energy": "O 94%", "motion": "stretches Bi–O"}, {"frequency_cm-1": 630, "symmetry": "Ag", "relative_intensity": null, "raman_active": true, "kinetic_energy": "O 91%", "motion": "stretches Ga–O antisymmetrically"}, {"frequency_cm-1": 640, "symmetry": "Au (∥ b)", "relative_intensity": 90, "raman_active": false, "kinetic_energy": "O 90%", "motion": "stretches Ga–O antisymmetrically"}, {"frequency_cm-1": 681, "symmetry": "Bu (⊥ b)", "relative_intensity": 19, "raman_active": false, "kinetic_energy": "O 92%", "motion": "stretches Ga–O antisymmetrically"}, {"frequency_cm-1": 731, "symmetry": "Bg", "relative_intensity": null, "raman_active": true, "kinetic_energy": "O 94%", "motion": "stretches Bi–O"}, {"frequency_cm-1": 733, "symmetry": "Au (∥ b)", "relative_intensity": 0, "raman_active": false, "kinetic_energy": "O 98%", "motion": "stretches Ga–O symmetrically"}, {"frequency_cm-1": 735, "symmetry": "Ag", "relative_intensity": null, "raman_active": true, "kinetic_energy": "O 100%", "motion": "stretches Ga–O symmetrically"}]}}, "structure": {"cell": {"a": 6.861, "b": 9.309, "c": 7.537, "beta": 114.34}, "sites": [["Ca", "4e", 0, 0.339, 0.25], ["Bi", "4a", 0, 0, 0], ["Ga", "4e", 0, 0.6855, 0.25], ["O", "4e", 0, 0.0924, 0.25], ["O", "8f", 0.1185, 0.2044, 0.6176], ["O", "8f", 0.1801, 0.4461, 0.9244]], "relaxed_in": "r²SCAN", "starting_structure": "a calculated one from the Alexandria database"}, "ground_state": {"method": "r²SCAN", "program": "dft", "energy_above_hull_meV_per_atom": 2, "magnetic_order": "none"}, "notes_on_the_results": {"notes": ["The second strongest line, at 624 cm⁻¹, is 100% as strong as the strongest, so a small error could make them change places. No line or strength counts as a value, since the structure is unstable.", "The Born charges, as means over directions and each element's atoms, are 2.51 for Ca, 4.77 for Bi, 2.98 for Ga and −2.05 for O. A line's dipole needn't follow from the mean Born charges, since their principal values run from −3.16 to −1.25 for O.", "An imaginary frequency means that in r²SCAN the crystal would distort along that vibration. Moving the atoms along the vibration at 42i cm⁻¹ would lower the space group to P-1.", "The polar mode at 26 cm⁻¹ is so soft that a small error in the forces would move it far."]}, "run_times": {"this_property": ["r²SCAN DFPT Γ-point phonons, permittivity and Born charges with their ground state (16 atoms, 84 k-points, further k-points of its own for the field's response): 78 s on 16 vCPUs (AMD EPYC)."]}}